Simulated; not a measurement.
{"formula": "Tl2AsHS4", "space_group": "P1", "property": "band gap", "method": {"name": "HSE06, without phonons or spin–orbit coupling, but for the values that name the coupling", "program": "dft", "known_error": "In our tests on 56 compounds of Tl, Pb or Bi, HSE06 without spin–orbit coupling missed the measured gap by 0.5 eV on average, and was usually too wide."}, "notes": ["HSE06's band edges were sought on its k-mesh, at points where the ground state's bands lie at or near their edges, and where its own levels pointed to a narrower gap. So a place that symmetry doesn't fix is usually taken from those bands, and is only rough.", "The change that spin–orbit coupling makes to the gap is from HSE06 made self-consistent with it.", "In our tests on 16 gaps under 4 eV, HSE06 with the coupling was 0.2 eV narrower than measured on average, and it can be 1 eV narrower in an ionic crystal.", "Coordinates of k are in the reciprocal axes of the conventional cell."], "structure": {"cell": {"a": 6.226, "b": 6.361, "c": 6.361, "alpha": 103.77, "beta": 117.14, "gamma": 107.57}, "sites": [["Tl", "1a", 0, 0, 0], ["Tl", "1a", 0.5189, 0.189, 0.6918], ["As", "1a", 0.9898, 0.4752, 0.5166], ["H", "1a", 0.6056, 0.6307, 0.2898], ["S", "1a", 0.0953, 0.5349, 0.9073], ["S", "1a", 0.3485, 0.5533, 0.5115], ["S", "1a", 0.6357, 0.1223, 0.226], ["S", "1a", 0.8788, 0.7614, 0.4046]], "relaxed_in": "r²SCAN+rVV10", "starting_structure": "a calculated one from the Alexandria database"}, "values": {"band_gap_eV": 2.47, "gap_type": "indirect", "valence_top_at": "near k = (−0.38, 0.43, 0.38)", "conduction_bottom_at": "near k = (0.31, 0.14, −0.7)", "least_direct_gap_eV": 2.64, "least_direct_gap_at": "near k = (−0.43, 0.43, 0.38)", "band_gap_with_spin_orbit_eV": 2.24, "least_direct_gap_with_spin_orbit_eV": 2.5}, "ground_state": {"method": "r²SCAN+rVV10", "program": "dft", "energy_above_hull_meV_per_atom": 44, "band_gap_eV": 1.92, "band_gap_with_spin_orbit_eV": 1.75, "magnetic_order": "none"}, "run_times": {"this_property": ["HSE06 single point with band energies, 2 runs (8 atoms): 15 s (3×3×3 k-mesh, bands at 5 k-points) and 27 s (4×4×4 k-mesh, bands at 8 k-points) on 16 vCPUs (Intel Xeon).", "HSE06+SOC single point with band energies (8 atoms, 3×3×3 k-mesh, bands at 5 k-points): 1.9 min on 16 vCPUs (Intel Xeon).", "Together these used 42 vCPU-minutes."]}}